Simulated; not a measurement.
{"formula": "BeTe", "space_group": "P6_3mc", "property": "refractive index and optical absorption", "method": {"name": "r²SCAN by independent particles, moved to HSE06's gap, without excitons, local fields, phonons or spin–orbit coupling", "program": "dft", "known_error": "In our tests on 54 crystals with direct gaps over 1.2 eV, it missed the refractive index measured below the gap by 3% on average, while Abbe numbers were about a quarter too high, and absorption near the edge was often only half the measured."}, "notes": ["If p, d or f levels of Te form a band edge, spin–orbit coupling mixes them, which can brighten a weak or forbidden transition, though not one that parity forbids.", "The onsets share the error of HSE06's gap. In our tests on 150 semiconductors to which it gave 1 to 4 eV, HSE06 missed the measured gap by 0.3 eV on average, and was up to about 1 eV too narrow in ionic ones.", "The remaining notes are on the crystal's structure and ground state.", "The gap in r²SCAN is typically 20 to 30% too narrow, by our tests.", "With spin–orbit coupling a gap in r²SCAN is usually too narrow, so it needn't be nearer the real one than the gap without."], "caution": "Some of these results are doubtful; see the notes after them.", "structure": {"cell": {"a": 3.987, "c": 6.582}, "sites": [["Be", "2b", "1/3", "2/3", 0], ["Te", "2b", "1/3", "2/3", 0.3736]], "relaxed_in": "r²SCAN", "starting_structure": "a calculated one from the Materials Project"}, "values": {"refractive_index_at_long_wavelengths": 2.6, "electronic_permittivity": 6.76, "refractive_index_at_589_nm": 2.74, "refractive_index_at_589_nm_by_polarisation": {"across c": 2.73, "along c": 2.77}, "birefringence_at_long_wavelengths": 0.028, "birefringence_at_589_nm": 0.039, "abbe_number": 15, "onset_of_direct_absorption_at_1_per_μm_eV": 4.14, "onset_above_band_gap_eV": 1.22, "onset_of_direct_absorption_at_10_per_μm_eV": 4.44, "direct_absorption_at_589_nm_per_μm": 0, "efficiency_of_an_ideal_solar_cell_0.5_μm_thick_by_direct_absorption_percent": 0.0}, "measured": ["Measured on BeTe (zinc blende, F-43m): electronic permittivity 7 (298 K, infrared reflection).", "Measured on BeTe (F-43m): electronic permittivity 6.9.", "Measured on BeTe (F-43m): refractive index 2.65 (at 589 nm)."], "ground_state": {"method": "r²SCAN", "program": "dft", "energy_above_hull_meV_per_atom": 6, "magnetic_order": "none"}, "notes_on_the_results": {"notes": ["Every transition is moved up by 0.33 eV, which makes the least direct gap 3.53 eV, as in HSE06. The band gap in HSE06 is 2.92 eV, and without phonons nothing is absorbed between the two.", "The transition across r²SCAN's least direct gap, at Γ, is forbidden or nearly so: its Kane energy 2|p|²/m is under 0.01 eV. The first transition at that point whose mean Kane energy is 1 eV or more lies 0.60 eV higher.", "Direct absorption that is under 1 per μm, but can still matter in a thick piece, begins at the least direct gap of 3.53 eV.", "The polarisations' onsets lie close together: their spread, from where one reaches 1 per μm to where all do, is 0.02 eV.", "Up to 11 eV, the mean ε₂, smoothed, has a peak of 27 at 5.7 eV.", "Sunlight (AM1.5G) offers 2.3 mA/cm² above the band gap of 2.92 eV, of which a film 500 nm thick on a mirror, with no reflection at its front, absorbs 0.0 by direct transitions. With only the radiative loss of a perfect absorber with that gap, a film's efficiency would be 0.0%. With so indirect a gap a real film also absorbs with a phonon's help, as silicon does, and could be far more efficient.", "Spin–orbit coupling, which is left out, narrows the least direct gap by 0.32 eV, and may move the onsets by as much. A solar cell's efficiency could be far from this one.", "The remaining notes are on the crystal's structure and ground state.", "The crystal lies 6 meV per atom above another structure of this formula, one from the Materials Project in space group F-43m."]}, "run_times": {"this_property": ["HSE06 single point (4 atoms, 144 k-points): 6 s on 16 vCPUs (AMD EPYC).", "r²SCAN single point with independent-particle optics, 2 runs (4 atoms, 245 k-points): 4 s (1 k-point for the optics, 9 empty bands) and 18 s (18 empty bands) on 4 vCPUs (AMD EPYC).", "Together these used 3.1 vCPU-minutes."]}}